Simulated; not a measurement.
{"formula": "Cu2HgSnTe4", "space_group": "I-42m", "property": "point defect", "of": {"defect": "F on Te's site"}, "method": {"name": "r²SCAN+rVV10 supercell at one k-point, searched from several starting structures in PBEsol, corrected for its size, and set against HSE06's band edges", "program": "VASP 6.6.1, with our DFT code for the band edges and the permittivity, and pydefect 0.10.1 for the correction", "known_error": "Twenty donors' levels were 0.15 eV from measured ones on average, but the seven deeper than 0.1 eV were 0.4 off and the worst 1.4; formation energies were 0.5 eV off for Schottky and Frenkel pairs, nearly all in halides, and a like calculation of neutral oxygen vacancies was 0.8 eV off; those tests had no host whose gap r²SCAN closes."}, "notes": ["Charges from +1 to −1 were calculated, in a supercell of 48 atoms whose images lie 11.6 Å apart. There, at one mean-value k-point, away from Γ, VASP relaxed nine defect structures with PBEsol, and then, with r²SCAN+rVV10, the best at each charge that the defect held. A relaxation stops, often at its first step in the second functional, once it is predicted to gain under 4 meV more in the first or 8 meV in the second, and that gain is counted. One that runs out of steps may have up to 50 meV left. The size correction (after Kumagai and Oba) uses a static permittivity of 13.0 to 14.7 by axis, from our DFT code's perturbation theory with r²SCAN. That functional gives this crystal next to no gap, so the permittivity is a rough one, from a coarse k-mesh that avoids the points of high symmetry, and with the response to a field in HSE06.", "F₂ is taken as no richer than at 1000 K and 1 bar, and all else is at 0 K.", "The remaining notes are on the crystal's structure and ground state.", "r²SCAN+rVV10 puts Cu's and Ag's filled d levels too high, so such a compound's gap is typically 0.6 to 1.1 eV too narrow, and can close."], "caution": "Some of these results are doubtful; see the notes after them.", "values": {"host_band_gap_eV": 0.39, "stable_charges": [1, -1], "further_charges_may_be_stable": true, "transition_levels": [{"charges": "+1/-1", "above_valence_band_eV": 0.34, "below_conduction_band_eV": 0.04}], "formation_energy_with_fermi_level_at_valence_band_top_eV": {"+1": 1.45, "-1": 2.14}, "formation_energy_with_fermi_level_in_mid_gap_eV": 1.64, "growth_for_these_energies": {"favours_the_defect": "most", "chemical_potentials_from_elements_at_0_K_eV": {"F": -3.49, "Te": -0.22}, "in_equilibrium_with": ["elemental Cu", "solid HgTe from the Materials Project", "solid Cu₅Sn₂Te₇ from the Materials Project", "solid SnF₂ from the Materials Project"]}}, "structure": {"cell": {"a": 6.22, "c": 12.295}, "sites": [["Cu", "4d", 0, 0.5, 0.25], ["Hg", "2a", 0, 0, 0], ["Sn", "2b", 0, 0, 0.5], ["Te", "8i", 0.2476, 0.2476, 0.3574]], "relaxed_in": "r²SCAN+rVV10", "starting_structure": "a calculated one from the Materials Project"}, "ground_state": {"method": "r²SCAN+rVV10", "program": "our DFT code", "energy_above_hull_meV_per_atom": 2, "magnetic_order": "none"}, "notes_on_the_results": {"notes": ["Aligned by the mean electrostatic potential, HSE06's valence-band top lies 0.36 eV below r²SCAN+rVV10's, and its conduction-band bottom 0.12 eV above r²SCAN+rVV10's, whose bands overlap by 0.10 eV with the supercell's settings. Since its bands meet or nearly do, r²SCAN+rVV10's edges needn't be the same states as HSE06's, so whatever rests on them is rough. Spin–orbit coupling is left out, and may narrow that gap by up to a few tenths of an eV. Unless it is said below, a deep level stays put while those edges move, so its depth changes by that edge's shift.", "The level (+1/−1) is where those two charges cross, but the charge 0 may be stable between them, since not every starting structure settled in the search for a distortion that traps its electron. The charge of −1 may not be stable at all, since the state at a charge of 0 may lie lower.", "At a charge of +1, it has 1 Sn at 1.96 Å, where Te had 2 Cu at 2.57 Å, 1 Sn at 2.80 Å and 1 Hg at 2.83 Å (of which 2 Cu are now 3.69 Å away and 1 Hg is now 3.37 Å away), and lies 1.0 Å off the site. At a charge of −1, it has 1 Cu at 2.03 Å, 1 Sn at 2.42 Å and 1 Hg at 2.56 Å, where Te had 2 Cu at 2.57 Å, 1 Sn at 2.80 Å and 1 Hg at 2.83 Å (of which 1 Cu is now 4.09 Å away), and lies 1.1 Å off the site, and one Sn atom has moved 0.9 Å towards the defect's site.", "These energies put the crystal 2 meV per atom above its competing phases of other formulas, which is within the functional's error, so it is taken as level with them, which narrows the chemical potentials' range or fixes them.", "Not every starting structure settled in the search for a distortion that traps an electron at a charge of +1, so a lower state at a charge of 0 may have been missed.", "These further numbers aren't settled. With a calculated band mass of 0.15 free-electron masses, a hydrogen-like model would bind the electron at a charge of 0 by under 0.01 eV.", "The level (+1/−1) lies so near the conduction-band bottom that the charge −1 may not be stable. With so narrow a gap in r²SCAN the bands are far from parabolic, so the band mass is rough, and so is a shallow level's depth. Only the nearest neighbours are listed, so longer bonds may be left out."]}, "run_times": {"this_property": ["Our DFT code, r²SCAN single point, 2 runs (8 atoms): 10 s (36 k-points) and 32 s (392 k-points) on 4 vCPUs (Intel Xeon).", "Our DFT code, r²SCAN single point with band energies, 2 runs (8 atoms, 200 k-points): 13 s (bands at 100 k-points) and 20 s (bands at 301 k-points) on 16 vCPUs (AMD EPYC).", "Our DFT code, r²SCAN single point with band energies, 2 runs (8 atoms): 13 s (75 k-points, bands at 4 k-points) and 23 s (200 k-points, bands at 7 k-points) on 4 vCPUs (Intel Xeon).", "Our DFT code, HSE06 single point with band energies, 2 runs (8 atoms, 75 k-points): 35 s (bands at 1 k-point) and 80 s (bands at 3 k-points) on 16 vCPUs (AMD EPYC).", "Our DFT code, HSE06 single point (8 atoms, 75 k-points): 46 s on 16 vCPUs (AMD EPYC).", "Our DFT code, r²SCAN DFPT permittivity and Born charges with their ground state, stopped by an error (8 atoms, 32 k-points): 15 s on 16 vCPUs (AMD EPYC).", "Our DFT code, HSE06 DFPT permittivity and Born charges with their ground state (8 atoms, 32 k-points): 32 min on 16 vCPUs (AMD EPYC).", "Our DFT code, r²SCAN DFPT Γ-point phonons with their ground state (8 atoms, 32 k-points): 43 min on 4 vCPUs (Intel Xeon).", "pydefect, finite-size charge corrections, 12 runs: 2 to 3 s each on 4 vCPUs (AMD EPYC), summing to 29 s.", "Its runs, timed or not, include those on the perfect crystal, and any on an element, but not those behind its hull of competing phases."]}}